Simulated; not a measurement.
{"formula": "CsBF4", "space_group": "Pnma", "property": "point defect", "of": {"defect": "Cl on F's site", "site": ["F", "4c", 0.4013, 0.25, 0.8405]}, "method": {"name": "r²SCAN supercell at one k-point, searched from several starting structures in PBEsol, corrected for its size, and set against HSE06's band edges", "program": "VASP 6.6.1, with our DFT code for the band edges and the permittivity, and pydefect 0.10.1 for the correction"}, "notes": ["An electron that might trap itself beside it wasn't sought. Only the nearest neighbours are listed, so longer bonds may be left out.", "The remaining notes are on the crystal's structure and ground state.", "The gap of a halide in r²SCAN is typically 25 to 35% too narrow, by our tests."], "caution": "Some of these results are doubtful; see the notes after them.", "values": {"stable_charges": null, "transition_levels": null, "formation_energy_with_fermi_level_at_valence_band_top_eV": null, "formation_energy_with_fermi_level_in_mid_gap_eV": null}, "structure": {"cell": {"a": 9.73, "b": 5.702, "c": 7.653}, "sites": [["Cs", "4c", 0.1967, 0.25, 0.1559], ["B", "4c", 0.0406, 0.25, 0.7047], ["F", "4c", 0.1237, 0.25, 0.556], ["F", "4c", 0.4013, 0.25, 0.8405], ["F", "8d", 0.0693, 0.0494, 0.806]], "relaxed_in": "r²SCAN", "starting_structure": "a measured one from the Crystallography Open Database"}, "ground_state": {"method": "r²SCAN", "program": "our DFT code", "energy_above_hull_meV_per_atom": 0, "magnetic_order": "none"}, "notes_on_the_results": {"notes": ["Charges from +2 to −2 were calculated, in a supercell of 48 atoms whose images lie 9.5 Å apart. There, at one mean-value k-point, away from Γ, VASP relaxed 16 defect structures with PBEsol, and then, with r²SCAN, the best at each charge that the defect held. A relaxation stops, often at its first step in the second functional, once it is predicted to gain under 4 meV more in the first or 8 meV in the second, and that gain is counted. One that runs out of steps may have up to 50 meV left. The size correction (after Kumagai and Oba) uses a static permittivity of 4.2 to 5.4 by axis. Of three sites it is on the one that is lowest at a charge of 0, by 0.00 and 0.13 eV in PBEsol. Its other charges were started only there, and on another site its levels may differ.", "The band edges are HSE06's, by our DFT code, 10.0 eV apart. Aligned by the mean electrostatic potential, HSE06's valence-band top lies 1.15 eV below r²SCAN's, and its conduction-band bottom 0.16 eV above r²SCAN's, whose gap is 8.74 eV with the supercell's settings. Unless it is said below, a deep level stays put while those edges move, so its depth changes by that edge's shift.", "The defect's levels aren't settled, since at a charge of +2 and −2 the whole cell rearranged.", "The study goes on without counting those runs of the defect, so none of the numbers below is settled. That leaves no calculated state at a charge of +2 and −2, though one there may be stable. It may lie far lower, so any formation energy below may be far too high, and any charge beyond those that were calculated is a guess. As the Fermi level rises through the gap, the defect's charge goes from +1 to 0. (+1/0) lies 1.89 eV above the valence-band top and 8.15 eV below the conduction-band bottom.", "At a charge of 0, it has 1 B at 1.88 Å, where F had 1 B at 1.40 Å. At a charge of +1, with one unpaired electron and 70% of the atoms' spin on one Cl, it has 1 B at 2.09 Å and 2 F at 2.50 Å, where F had 1 B at 1.40 Å, and lies 0.7 Å off the site, and one F atom has moved 0.8 Å away from the defect's site.", "Formation energy, not settled: 0.23 eV with the Fermi level in mid-gap (−1.66 eV at the valence-band top and 0.23 eV at the conduction-band bottom), under the conditions of growth that favour the defect most, with chemical potentials, counted from the elements at 0 K, of −1.20 eV for Cl and −3.71 eV for F, in equilibrium with solid CsBCl₄ (structure by analogy). Where the energy is below zero, the defect would form until it had moved the Fermi level.", "At a charge of +1 the defect can capture an electron from the conduction-band bottom, which frees 8.15 eV. Its luminescence isn't settled, since its levels aren't, so these numbers are only for information. The atoms then move, by 9.8 amu^½ Å in mass-weighted distance, and give 2.37 eV to phonons, so the emission peaks at 5.78 eV. Of that relaxation, 0.65 eV is the correction for the cell's size, mostly for the ions' polarisation beyond it. The motion and its forces are only those within the cell. By the forces that set off that motion, the phonons' mean energy is 58 meV, and so the Huang–Rhys factor is 41. That makes the band 0.87 eV wide at half its height in the cold, and 0.97 eV at 300 K. The two states' parabolas cross 3.5 eV up, which is the classical barrier to capture without light. Any error in HSE06's gap passes into these energies.", "At a charge of +2 and −2 at least one starting structure didn't settle, or rearranged the whole cell, and is left out.", "These further numbers aren't settled. States at a charge of +2 and −2 aren't counted, since the whole cell rearranged. If they are counted, then by r²SCAN's own states, at +2, +1, 0 and −2, (+2/+1) lies 1.38 eV above the valence-band top, and the uncounted state at a charge of −2 misses being stable by 0.23 eV.", "The remaining notes are on the crystal's structure and ground state.", "Learned potentials relaxed some other structures of this formula and put them higher, and DFT didn't calculate them, so one may still be lower."], "on_the_method": {"known_error": "This sort of defect wasn't checked systematically, but donors' levels deeper than 0.1 eV were 0.4 eV from measured ones on average, and anion vacancies' 0.6 eV; formation energies were 0.5 eV off for Schottky and Frenkel pairs, nearly all in halides, and a like calculation of neutral oxygen vacancies was 0.8 eV off."}}, "run_times": {"this_property": ["Our DFT code, r²SCAN single point (24 atoms, 24 k-points): 24 s on 4 vCPUs (Intel Xeon).", "Our DFT code, HSE06 single point (24 atoms, 18 k-points): 45 s on 16 vCPUs (AMD EPYC).", "Our DFT code, r²SCAN single point with band energies (24 atoms, 54 k-points, bands at 4 k-points): 34 s on 4 vCPUs (Intel Xeon).", "Our DFT code, r²SCAN DFPT Γ-point phonons, permittivity and Born charges with their ground state (24 atoms, 24 k-points, further k-points of its own for the field's response): 32 s on 16 vCPUs (AMD EPYC).", "pydefect, finite-size charge corrections, 15 runs: 2 to 3 s each on 4 vCPUs, summing to 33 s.", "Its runs, timed or not, include those on the perfect crystal, and any on an element, but not those behind its hull of competing phases."]}}